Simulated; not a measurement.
{"formula": "Ag3PSe4", "space_group": "I-42m", "property": "infrared spectrum", "method": {"name": "r²SCAN+rVV10, from the harmonic vibrations at Γ and the Born charges, with the response to a field in r²SCAN", "program": "dft", "known_error": "In our tests of r²SCAN on 200 measured infrared and Raman lines of 41 crystals, half of the frequencies were within 1.6% and nine in ten within 7%, soft ones worst, but no intensity was compared with a measurement."}, "notes": ["By symmetry, the optical modes are 2A1 + 2B1, seen in Raman spectra alone; 4B2 + 6E, seen in both Raman and infrared spectra; and A2, seen in neither.", "Only a few kinds of bond are examined in naming a mode's motion, so it may also stretch others.", "The lines are at their harmonic, transverse frequencies, and a negative one is imaginary. Stability away from Γ wasn't calculated. Intensities are areas, averaged over directions and for a mole of the formula as it's written. A relative one has the largest as 100, and is null where symmetry forbids the line. Brackets give the direction of the field that is absorbed. Only the main shares of the kinetic energy are given.", "The remaining notes are on the crystal's structure and ground state.", "r²SCAN+rVV10 puts Cu's and Ag's filled d levels too high, so such a compound's gap is typically 0.6 to 1.1 eV too narrow, and can close."], "caution": "Some of these results are doubtful; see the notes after them.", "structure": {"cell": {"a": 5.931, "c": 11.221}, "sites": [["Ag", "2a", 0, 0, 0], ["Ag", "4d", 0, 0.5, 0.25], ["P", "2b", 0, 0, 0.5], ["Se", "8i", 0.2183, 0.2183, 0.386]], "relaxed_in": "r²SCAN+rVV10", "starting_structure": "a calculated one from the Open Quantum Materials Database"}, "values": {"infrared_active_lines": 10, "strongest_line_cm-1": null, "as_calculated_for_the_unstable_structure": {"strongest_line_cm-1": 375, "its_intensity_km_per_mol": 742, "total_intensity_km_per_mol": 1316, "highest_polar_longitudinal_frequency_cm-1": 393, "lines": [{"frequency_cm-1": -26, "symmetry": "E (⊥ c)", "relative_intensity": 0, "raman_active": true, "kinetic_energy": "Ag 68%, Se 32%"}, {"frequency_cm-1": 34, "symmetry": "B1", "relative_intensity": null, "raman_active": true, "kinetic_energy": "Ag 78%, Se 22%"}, {"frequency_cm-1": 57, "symmetry": "B2 (∥ c)", "relative_intensity": 0, "raman_active": true, "kinetic_energy": "Ag 85%"}, {"frequency_cm-1": 62, "symmetry": "E (⊥ c)", "relative_intensity": 2, "raman_active": true, "kinetic_energy": "Ag 77%, Se 19%"}, {"frequency_cm-1": 111, "symmetry": "E (⊥ c)", "relative_intensity": 21, "raman_active": true, "kinetic_energy": "Ag 58%, Se 37%", "motion": "stretches Ag–Se"}, {"frequency_cm-1": 126, "symmetry": "B2 (∥ c)", "relative_intensity": 8, "raman_active": true, "kinetic_energy": "Ag 59%, Se 37%", "motion": "stretches Ag–Se"}, {"frequency_cm-1": 150, "symmetry": "A2", "relative_intensity": null, "raman_active": false, "kinetic_energy": "Se 100%", "motion": "turns PSe₄ groups"}, {"frequency_cm-1": 153, "symmetry": "A1", "relative_intensity": null, "raman_active": true, "kinetic_energy": "Se 100%", "motion": "bends PSe₄ groups"}, {"frequency_cm-1": 153, "symmetry": "E (⊥ c)", "relative_intensity": 0, "raman_active": true, "kinetic_energy": "Se 68%, Ag 32%", "motion": "turns PSe₄ groups"}, {"frequency_cm-1": 162, "symmetry": "B2 (∥ c)", "relative_intensity": 0, "raman_active": true, "kinetic_energy": "Se 89%", "motion": "bends PSe₄ groups"}, {"frequency_cm-1": 177, "symmetry": "E (⊥ c)", "relative_intensity": 2, "raman_active": true, "kinetic_energy": "Se 80%, Ag 17%", "motion": "bends PSe₄ groups"}, {"frequency_cm-1": 192, "symmetry": "B1", "relative_intensity": null, "raman_active": true, "kinetic_energy": "Se 78%, Ag 22%", "motion": "bends PSe₄ groups"}, {"frequency_cm-1": 217, "symmetry": "A1", "relative_intensity": null, "raman_active": true, "kinetic_energy": "Se 100%", "motion": "stretches P–Se symmetrically"}, {"frequency_cm-1": 375, "symmetry": "E (⊥ c)", "relative_intensity": 100, "raman_active": true, "kinetic_energy": "P 83%, Se 17%", "motion": "stretches P–Se antisymmetrically"}, {"frequency_cm-1": 381, "symmetry": "B2 (∥ c)", "relative_intensity": 44, "raman_active": true, "kinetic_energy": "P 84%, Se 16%", "motion": "stretches P–Se antisymmetrically"}]}}, "ground_state": {"method": "r²SCAN+rVV10", "program": "dft", "energy_above_hull_meV_per_atom": 41, "magnetic_order": "none"}, "notes_on_the_results": {"notes": ["No line or strength counts as a value, since the structure is unstable.", "The Born charges, as means over directions and each element's atoms, are 1.20 for Ag, 2.72 for P and −1.58 for Se. A line's dipole needn't follow from the mean Born charges, since their principal values run from 0.69 to 1.51 for Ag and from −2.87 to −0.91 for Se.", "An imaginary frequency means that in r²SCAN+rVV10 the crystal would distort along that vibration. Moving the atoms along the vibration at 26i cm⁻¹ would lower the space group to Cm or C2, or further, depending on how its components are combined.", "The remaining notes are on the crystal's structure and ground state.", "Another structure of this formula, one from the Materials Project in space group Pmn2_1, lies 26 meV per atom below the crystal."]}, "run_times": {"this_property": ["r²SCAN+rVV10 finite-difference Γ-point phonons with their ground state, 2 runs (8 atoms): 80 s (200 k-points) and 4.3 min (800 k-points) on 16 vCPUs (AMD EPYC).", "r²SCAN DFPT permittivity and Born charges with their ground state (8 atoms, 200 k-points, 600-point k-mesh for the density and further k-points of its own for the field's response): 61 s on 16 vCPUs (AMD EPYC).", "Together these used 1.8 vCPU-hours."]}}